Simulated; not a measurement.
{"formula": "Ba2CrCl6", "space_group": "P2_1/c", "property": "relaxed structure and formation energy", "method": {"name": "r²SCAN+U+rVV10 (U = 1 eV on Cr)", "program": "dft", "known_error": "On oxides and halides with a U in our tests, it missed measured formation enthalpies by 0.03 eV per atom and volumes by 2% on average. Its competing phases and elements may have used any of our builds. Put on one zero, their energies agreed within 0.13 meV per atom in nine of ten, but about one magnetic run in fifty ended in another state."}, "notes": ["A learned potential took the relaxation's first steps, and DFT finished it. No distortion of lower symmetry was looked for, except any that an order of spins or orbitals brings, so the crystal may be unstable against one.", "The hull is built from a list of measured and predicted phases of these elements, in the same method. Most of those were relaxed by a learned potential and then loosely by DFT, which in a few left the potential's cell as it was.", "The energies of the metals with a U, and of O₂, F₂ and Cl₂, each have a shift that is fitted to measured formation enthalpies.", "A label such as Cl1 counts that element's sites, in the structure's order.", "The formation energy is relative to bcc Ba, Cr's fitted energy and Cl₂'s fitted energy.", "Our list of phases has no other structure of this formula, so none was compared.", "In our tests on five chlorides and bromides, the gap in r²SCAN with a U was up to 1.5 eV too narrow.", "r²SCAN+U+rVV10 can choose the wrong magnetic order, or give one to a crystal that really has none."], "caution": "Some of these results are doubtful; see the notes after them.", "values": {"formation_energy_eV_per_atom": -2.418, "energy_above_hull_meV_per_atom": 1, "band_gap_eV": 1.74, "gap_is_direct": true, "least_direct_gap_eV": 1.74, "density_g_per_cm3": 3.6, "volume_Å3_per_atom": 27.63, "magnetic_order": "ferromagnetic", "kind_of_order_is_decided_in_this_method": false, "net_moment_μB_per_formula_unit": 4.0, "dimensions_of_bonding": 3, "is_polar": false, "nearest_neighbours_Å": {"Cr–Cl": 2.39, "Ba–Cl": 3.11}, "neighbours": {"Ba": "9 Cl at 3.11 to 3.57 Å", "Cr": "6 Cl (2 at 2.39, 2 at 2.43 and 2 at 2.79 Å) [CrCl₆ octahedron, uneven bonds, angles 83 to 97°]", "Cl1": "1 Cr at 2.39 Å and 3 Ba (1 at 3.17, 1 at 3.18 and 1 at 3.57 Å)", "Cl2": "1 Cr at 2.79 Å and 3 Ba (1 at 3.11 and 2 at 3.18 Å)", "Cl3": "1 Cr at 2.43 Å and 3 Ba (1 at 3.14, 1 at 3.15 and 1 at 3.23 Å)"}, "shortest_distances_of_other_pairs_Å": {"Ba–Cr": 3.92}, "lowest_mixture_of_other_formulas": [{"formula": "BaCl2", "space_group": "Pnma", "share_of_atoms": 0.667, "formation_energy_eV_per_atom": -2.955, "structure_is_from": "the Materials Project"}, {"formula": "CrCl2", "space_group": "Pnnm", "share_of_atoms": 0.333, "formation_energy_eV_per_atom": -1.346, "structure_is_from": "the Materials Project"}], "energy_above_that_mixture_meV_per_atom": 1}, "structure": {"cell": {"a": 6.395, "b": 8.212, "c": 11.278, "beta": 122.89}, "sites": [["Ba", "4e", 0.2902, 0.1111, 0.7366], ["Cr", "2a", 0, 0, 0], ["Cl", "4e", 0.161, 0.0187, 0.2466], ["Cl", "4e", 0.2163, 0.6914, 0.0525], ["Cl", "4e", 0.3597, 0.1514, 0.0409]], "relaxed_in": "r²SCAN+U+rVV10 (U = 1 eV on Cr)", "before_relaxation": {"source": "a calculated one from the Alexandria database", "space_group": "P2_1/c", "cell": {"a": 6.61, "b": 8.404, "c": 11.529, "beta": 123.67}, "sites": [["Ba", "4e", 0.2846, 0.1152, 0.7365], ["Cr", "2a", 0, 0, 0], ["Cl", "4e", 0.1464, 0.0225, 0.24], ["Cl", "4e", 0.2203, 0.6867, 0.0576], ["Cl", "4e", 0.3512, 0.143, 0.0434]]}}, "notes_on_the_results": {"notes": ["The lowest orders that were compared lie within 1 meV per magnetic atom of each other, so in this method the crystal would order only below about 10 K, if at all, unless other pairs of spins couple more strongly.", "Through its 9 Cl, Ba shares faces with 2 Ba and 2 Cr, edges with 2 Ba and 1 Cr, and corners with 8 Ba and 1 Cr. Through its 6 Cl, Cr shares faces with 4 Ba, edges with 2 Ba, and corners with 2 Ba.", "The magnetic order is undecided, since the lowest states are too close to rank with confidence.", "Occupations of the d shells' natural orbitals, out of 1 for each spin, with U = 1 eV on Cr: Cr, majority 0.99 × 3, 0.98, 0.28 and minority 0.17, 0.09, 0.05, 0.04 × 2.", "The electrons with a U may settle in several states, and this is the lowest that a search found in this cell.", "The band gap is direct, at Γ. Both edges of the gap belong to the majority spin."]}, "run_times": {"relaxation_and_ground_state": ["The learned potential PET-OMat, first guess at the structure, which DFT may not use (18 atoms): 8 s on 4 vCPUs (AMD EPYC).", "r²SCAN+U+rVV10 single point, 13 runs (spin-polarised): from 9 s (18 atoms, 24 k-points, light settings) to 58 s (36 atoms, 48 k-points) on 16 vCPUs, summing to 5.1 min.", "r²SCAN+U+rVV10 single point, 2 runs (18 atoms, 12 k-points, spin-polarised, light settings): 17 to 20 s each on 4 vCPUs (Intel Xeon).", "r²SCAN+U+rVV10 search for the lowest filling of the orbitals, 2 runs (18 atoms, 6 k-points, spin-polarised, light settings): 36 to 43 s each on 4 vCPUs (Intel Xeon).", "r²SCAN+U+rVV10 relaxation (18 atoms, 24 k-points, spin-polarised, 6 steps): 25 s on 16 vCPUs (Intel Xeon).", "r²SCAN+U+rVV10 single point with band energies, 2 runs (18 atoms, 96 k-points, spin-polarised): 23 s (bands at 5 k-points) and 73 s (bands at 56 k-points) on 16 vCPUs (Intel Xeon).", "Together these used 2.0 vCPU-hours."]}}